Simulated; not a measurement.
{"formula": "CoRhP", "space_group": "P4/nmm", "property": "relaxed structure and formation energy", "method": {"name": "r²SCAN", "program": "dft", "known_error": "On magnetic metals in our tests, it missed measured formation enthalpies by 0.08 eV per atom and volumes by 2% on average. Its competing phases and elements may have used any of our builds. Put on one zero, their energies agreed within 0.13 meV per atom in nine of ten, but about one magnetic run in fifty ended in another state."}, "notes": ["A learned potential took the relaxation's first steps, and DFT finished it. No distortion of lower symmetry was looked for, except any that an order of spins or orbitals brings, so the crystal may be unstable against one.", "The hull is built from a list of measured and predicted phases of these elements, in the same method. Most of those were relaxed by a learned potential and then loosely by DFT, which in a few left the potential's cell as it was.", "In our tests the cohesive energies of 22 transition metals missed by 0.4 eV per atom on average, and a compound carries its elements' errors in proportion.", "The states at the Fermi level are averaged over about 0.1 eV.", "Our list of phases has no other structure of this formula, so none was compared.", "r²SCAN puts the magnetic metals Cr, Fe and Co too low in energy beside many of their compounds, so one that has been made can seem unstable, most of all where that element is among its competing phases. In our tests, the formation energies of CoSb, Co₂P, Zr₂Co, HfCo₂, FeGe, FeSi and Cr₃Si lay about 0.1 to 0.2 eV per atom above measured ones, but those of Pt's alloys with Cr or Fe (CrPt₃, FePt, FePt₃ and Fe₃Pt) lay about as far below.", "r²SCAN can give a metal moments that are too large, or that the real one lacks, and can choose the wrong order."], "values": {"formation_energy_eV_per_atom": -0.603, "energy_above_hull_meV_per_atom": 47, "cohesive_energy_eV_per_atom": 5.12, "band_gap_eV": 0.0, "states_at_fermi_level_per_eV_per_atom": 0.55, "unenhanced_sommerfeld_coefficient_mJ_per_K2_per_mol_of_atoms": 1.31, "density_g_per_cm3": 9.04, "volume_Å3_per_atom": 11.81, "magnetic_order": "antiferromagnetic", "kind_of_order_is_decided_in_this_method": true, "net_moment_μB_per_formula_unit": 0.0, "dimensions_of_bonding": 3, "is_polar": false, "nearest_neighbours_Å": {"Co–P": 2.21, "Rh–P": 2.24}, "neighbours": {"Co": "4 P at 2.21 Å, 4 Co at 2.50 Å and 4 Rh at 2.75 Å [CoP₄ tetrahedron]", "Rh": "5 P (1 at 2.24 and 4 at 2.61 Å), 4 Co at 2.75 Å and 4 Rh at 2.89 Å", "P": "4 Co at 2.21 Å and 5 Rh (1 at 2.24 and 4 at 2.61 Å)"}, "lowest_mixture_of_other_formulas": [{"formula": "Co2P", "space_group": "Fm-3m", "share_of_atoms": 0.5, "formation_energy_eV_per_atom": -0.455, "structure_is_by_analogy": true}, {"formula": "Rh2P", "space_group": "Fm-3m", "share_of_atoms": 0.5, "formation_energy_eV_per_atom": -0.844, "structure_is_from": "the Materials Project"}], "energy_above_that_mixture_meV_per_atom": 47}, "structure": {"origin_choice": 2, "cell": {"a": 3.531, "c": 5.681}, "sites": [["Co", "2a", 0.75, 0.25, 0], ["Rh", "2c", 0.25, 0.25, 0.3712], ["P", "2c", 0.25, 0.25, 0.765]], "relaxed_in": "r²SCAN", "before_relaxation": {"source": "a calculated one from the Alexandria database", "space_group": "P4/nmm", "origin_choice": 2, "cell": {"a": 3.546, "c": 5.756}, "sites": [["Co", "2a", 0.75, 0.25, 0], ["Rh", "2c", 0.25, 0.25, 0.3722], ["P", "2c", 0.25, 0.25, 0.7648]]}}, "notes_on_the_results": {"notes": ["Through its 4 P, Co shares edges with 4 Co and 4 Rh, and corners with 4 Co (Co–P–Co 106°) and 12 Rh. Through its 5 P, Rh shares edges with 4 Co and 8 Rh, and corners with 12 Co and 4 Rh (Rh–P–Rh 146°).", "The formation energy is relative to ferromagnetic fcc Co (lower in r²SCAN than its usual form), fcc Rh and black P (measured enthalpies usually start from red P or else from white P, which lies higher).", "The Co₂P in the mixture lies 50 meV per atom below a measured form, which is in space group Pnma (COD 9009202).", "The relaxed crystal is itself among the listed phases, one built by analogy with a form of NiRhP."]}, "run_times": {"relaxation_and_ground_state": ["The learned potential PET-OMat, first guess at the structure, which DFT may not use (6 atoms): 8 s on 4 vCPUs (Intel Xeon).", "r²SCAN single point, 19 runs: from 7 s (6 atoms, 432 k-points, light settings) to 44 s (12 atoms, 256 k-points, spin-polarised, light settings) on 4 vCPUs (AMD EPYC), summing to 5.7 min.", "r²SCAN single point, 3 runs (12 atoms, spin-polarised): from 10 s (588 k-points) to 15 s (250 k-points, light settings) on 16 vCPUs (AMD EPYC), summing to 39 s.", "r²SCAN relaxation, 2 runs (6 atoms, 512 k-points, 6 steps): 11 s and 28 s (spin-polarised) on 4 vCPUs (AMD EPYC).", "r²SCAN relaxation (12 atoms, 256 k-points, spin-polarised, 6 steps): 12 s on 16 vCPUs (AMD EPYC).", "r²SCAN single point with band energies (12 atoms, 588 k-points, bands at 156 k-points, spin-polarised): 20 s on 16 vCPUs (AMD EPYC).", "Together these used 45 vCPU-minutes."]}}